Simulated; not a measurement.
{"formula": "Ti4GeSi7", "space_group": "P-1", "property": "relaxed structure and formation energy", "method": {"name": "r²SCAN", "program": "dft", "known_error": "On alloys and other crystals with few anions or none in our tests, it missed measured formation enthalpies by 0.05 eV per atom and volumes by 1.5% on average. Its competing phases and elements may have used one too. Put on one zero, their energies agreed within 0.13 meV per atom in nine of ten, but about one magnetic run in fifty ended in another state."}, "notes": ["A learned potential took the relaxation's first steps, and DFT finished it. No distortion of lower symmetry was looked for, except any that an order of spins or orbitals brings, so the crystal may be unstable against one.", "The hull is built from a list of measured and predicted phases of these elements, in the same method. Most of those were relaxed by a learned potential and then loosely by DFT, which in a few left the potential's cell as it was.", "In our tests the cohesive energies of 22 transition metals missed by 0.4 eV per atom on average, and a compound carries its elements' errors in proportion.", "The states at the Fermi level are averaged over about 0.1 eV.", "A label such as Ti1 counts that element's sites, in the structure's order.", "The formation energy is relative to ω-Ti (lower in r²SCAN than its usual form), diamond Ge and diamond Si.", "The TiSi₂ in the mixture lies 23 meV per atom below its usual form, which is in space group Fddd (COD 1532210).", "Our list of phases has no other structure of this formula, so none was compared."], "values": {"formation_energy_eV_per_atom": -0.522, "energy_above_hull_meV_per_atom": 21, "cohesive_energy_eV_per_atom": 5.13, "band_gap_eV": 0.0, "states_at_fermi_level_per_eV_per_atom": 0.23, "unenhanced_sommerfeld_coefficient_mJ_per_K2_per_mol_of_atoms": 0.54, "density_g_per_cm3": 4.42, "volume_Å3_per_atom": 14.41, "magnetic_order": "none", "dimensions_of_bonding": 3, "is_polar": false, "nearest_neighbours_Å": {"Si–Si": 2.39, "Ge–Si": 2.44, "Ti–Si": 2.56}, "neighbours": {"Ti1 and Ti3": "8 Si at 2.59 to 2.88 Å, 2 Ge at 2.60 to 2.86 Å and 2 Ti at 3.37 to 3.40 Å", "Ti2 and Ti4": "9 Si at 2.56 to 2.88 Å, 1 Ge at 2.60 Å and 2 Ti at 3.35 to 3.37 Å", "Ge": "6 Si (2 at 2.44 and 4 at 3.14 to 3.16 Å) and 6 Ti (4 at 2.60 and 2 at 2.86 Å)", "Si1 and Si3": "4 Si at 2.51 to 2.52 Å, 4 Ti at 2.65 to 2.69 Å and 1 Ge at 3.15 to 3.16 Å [3 more Si at 3.12 to 3.19 Å]", "Si2 and Si5": "1 Si at 2.39 Å, 1 Ge at 2.44 Å and 6 Ti at 2.56 to 2.88 Å", "Si4": "4 Si at 2.51 Å and 4 Ti at 2.66 Å", "Si6": "2 Si at 2.39 Å and 6 Ti at 2.59 to 2.82 Å", "Si7": "4 Si (1 at 2.51, 2 at 2.52 and 1 at 2.53 Å), 4 Ti (1 at 2.66, 2 at 2.67 and 1 at 2.69 Å) and 2 Ge at 3.14 and 3.16 Å [2 more Si at 3.12 to 3.19 Å]"}, "lowest_mixture_of_other_formulas": [{"formula": "TiSi2", "space_group": "Cmcm", "share_of_atoms": 0.75, "formation_energy_eV_per_atom": -0.547, "structure_is_from": "the Materials Project"}, {"formula": "TiSi", "space_group": "Pnma", "share_of_atoms": 0.167, "formation_energy_eV_per_atom": -0.796, "structure_is_from": "the Materials Project"}, {"formula": "Ge", "share_of_atoms": 0.083}], "energy_above_that_mixture_meV_per_atom": 21}, "structure": {"cell": {"a": 7.152, "b": 7.91, "c": 7.931, "alpha": 89.77, "beta": 63.2, "gamma": 63.12}, "sites": [["Ti", "2i", 0.0044, 0.2903, 0.4467], ["Ti", "2i", 0.2472, 0.7085, 0.0511], ["Ti", "2i", 0.2579, 0.29, 0.9482], ["Ti", "2i", 0.4922, 0.7085, 0.553], ["Ge", "2i", 0.0746, 0.3806, 0.7202], ["Si", "2i", 0.062, 0.9993, 0.6249], ["Si", "2i", 0.175, 0.6223, 0.7817], ["Si", "2i", 0.1875, -0.0003, 0.8752], ["Si", "2i", 0.3129, 0.9994, 0.1247], ["Si", "2i", 0.3279, 0.3776, 0.2205], ["Si", "2i", 0.4295, 0.6127, 0.2782], ["Si", "2i", 0.4366, 0.0002, 0.3748]], "relaxed_in": "r²SCAN", "before_relaxation": {"source": "an ordered model of a disordered alloy, made by putting other elements into a structure from the Materials Project or the Crystallography Open Database and relaxing it with the learned potential PET-OMat", "space_group": "P-1", "cell": {"a": 7.208, "b": 7.927, "c": 7.991, "alpha": 89.77, "beta": 63.21, "gamma": 62.96}, "sites": [["Ti", "2i", 0.0036, 0.2902, 0.4459], ["Ti", "2i", 0.2482, 0.7088, 0.0511], ["Ti", "2i", 0.2587, 0.2901, 0.9488], ["Ti", "2i", 0.4904, 0.7094, 0.5535], ["Ge", "2i", 0.0759, 0.3785, 0.7195], ["Si", "2i", 0.0625, 0.9983, 0.6247], ["Si", "2i", 0.1754, 0.6219, 0.7823], ["Si", "2i", 0.1863, 0.0014, 0.876], ["Si", "2i", 0.3138, 0.9981, 0.1243], ["Si", "2i", 0.3277, 0.378, 0.2212], ["Si", "2i", 0.4291, 0.6134, 0.2785], ["Si", "2i", 0.4357, 0.0015, 0.3748]]}}, "notes_on_the_results": {"notes": ["No lower state came from starting with parallel spins."]}, "run_times": {"relaxation_and_ground_state": ["The learned potential PET-MAD, first guess at the structure, which DFT may not use (24 atoms): 12 s on 4 vCPUs (Intel Xeon).", "r²SCAN single point, 5 runs (24 atoms): from 8 s (36 k-points, spin-polarised) to 26 s (294 k-points) on 16 vCPUs (AMD EPYC), summing to 78 s.", "r²SCAN relaxation (24 atoms, 150 k-points, 6 steps): 32 s on 16 vCPUs (AMD EPYC).", "r²SCAN single point with band energies (24 atoms, 150 k-points, bands at 373 k-points): 40 s on 16 vCPUs (AMD EPYC).", "Together these used 41 vCPU-minutes."]}}